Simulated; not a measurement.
{"formula": "Fe10OF19", "space_group": "Amm2", "property": "refractive index and optical absorption", "method": {"name": "r²SCAN+U by independent particles, moved to HSE06's gap, without excitons, local fields, phonons or spin–orbit coupling", "program": "dft", "known_error": "We have no test on magnets, and in our tests on 54 other crystals with direct gaps over 1.2 eV, it missed the refractive index measured below the gap by 3% on average."}, "notes": ["In a magnet one shift for all transitions is crude, and those within an ion's own shell, which colour many such crystals, are missing.", "HSE06 can hold up moments and open a false gap in a compound that is really a metal, as many with one d electron or a mixed valence are.", "The onsets share the error of HSE06's gap. In our tests on 44 magnetic insulators of 3d metals, HSE06 missed the measured gap, mostly an edge of absorption, by 0.7 eV on average, and was usually too wide.", "Coordinates of k are in the reciprocal axes of the conventional cell.", "The remaining notes are on the crystal's structure and ground state.", "In our tests on five chlorides and bromides, the gap in r²SCAN with a U was up to 1.5 eV too narrow. We have tested no fluoride, whose gap may be several eV too narrow.", "r²SCAN+U can choose the wrong magnetic order, or give one to a crystal that really has none."], "structure": {"cell": {"a": 3.253, "b": 6.693, "c": 33.291}, "sites": [["Fe", "2a", 0, 0, 0], ["Fe", "2a", 0, 0, 0.1952], ["Fe", "2a", 0, 0, 0.3966], ["Fe", "2a", 0, 0, 0.5975], ["Fe", "2a", 0, 0, 0.798], ["Fe", "2b", 0.5, 0, 0.0895], ["Fe", "2b", 0.5, 0, 0.2961], ["Fe", "2b", 0.5, 0, 0.4967], ["Fe", "2b", 0.5, 0, 0.6976], ["Fe", "2b", 0.5, 0, 0.8989], ["O", "2a", 0, 0, 0.0587], ["F", "2a", 0, 0, 0.1346], ["F", "2a", 0, 0, 0.2553], ["F", "2a", 0, 0, 0.3365], ["F", "2a", 0, 0, 0.4566], ["F", "2a", 0, 0, 0.5383], ["F", "2a", 0, 0, 0.6569], ["F", "2a", 0, 0, 0.7376], ["F", "2a", 0, 0, 0.8578], ["F", "2a", 0, 0, 0.9392], ["F", "4e", 0.5, 0.201, 0.1957], ["F", "4e", 0.5, 0.2013, 0.397], ["F", "4e", 0.5, 0.2014, 0.7967], ["F", "4e", 0.5, 0.204, 0.997], ["F", "4e", 0.5, 0.2068, 0.5988]], "relaxed_in": "r²SCAN+U (U = 2.5 eV on Fe)", "starting_structure": "a calculated one from the Materials Project"}, "values": {"refractive_index_at_long_wavelengths": 1.62, "electronic_permittivity": 2.62, "refractive_index_at_589_nm": 1.68, "refractive_index_at_589_nm_by_polarisation": {"along a": 1.78, "along b": 1.6, "along c": 1.64}, "birefringence_at_long_wavelengths": 0.075, "birefringence_at_589_nm": 0.185, "abbe_number": null, "onset_of_direct_absorption_at_1_per_μm_eV": 2.29, "onset_above_band_gap_eV": 1.33, "onset_of_direct_absorption_at_10_per_μm_eV": 5.88, "direct_absorption_at_589_nm_per_μm": 0.099, "efficiency_of_an_ideal_solar_cell_0.5_μm_thick_by_direct_absorption_percent": 5.8}, "ground_state": {"method": "r²SCAN+U", "program": "dft", "energy_above_hull_meV_per_atom": 10, "magnetic_order": "ferrimagnetic"}, "notes_on_the_results": {"notes": ["Every transition is moved up by 0.50 eV, which makes the least direct gap 1.08 eV, as in HSE06. The band gap in HSE06 is 0.96 eV, and without phonons nothing is absorbed between the two. The calculated cell is nearly 5 copies of a smaller one, whose bands it folds together, so the least direct gap here may be an indirect gap of that smaller cell.", "The transition across r²SCAN+U's least direct gap, at the zone-boundary point k = (0.5, 0, 1) in this cell's folded zone, is forbidden or nearly so: its Kane energy 2|p|²/m is under 0.01 eV. No transition at that point up to 3.0 eV higher has a mean Kane energy of 1 eV.", "Direct absorption that is under 1 per μm, but can still matter in a thick piece, begins at the least direct gap of 1.08 eV.", "Some polarisation reaches 1 per μm at 2.28 eV, and at 3.60 eV all of them do, a spread of 1.32 eV. By axis, it is first reached at 2.28 eV along a, 3.47 eV along b and 2.62 eV along c. In between, the strongest absorption falls back to 1.4 per μm, at 2.83 eV.", "Up to 8 eV, the mean ε₂, smoothed by 0.1 eV, has 5 peaks, of which the lowest in energy and the most prominent are 0.32 at 2.4 eV, 0.54 at 3.5 eV, 0.36 at 4.9 eV and 1.1 at 7.1 eV.", "Light of 589 nm lies above the direct gap, so the index there is the real part of a complex one, which we haven't tested and which can change fast with the wavelength. The mean index doesn't rise from 656 nm to 486, where it is 1.66 and 1.63, so it has no Abbe number.", "Sunlight (AM1.5G) offers 50.7 mA/cm² above the band gap of 0.96 eV, of which a film 500 nm thick on a mirror, with no reflection at its front, absorbs 10.1 by direct transitions. With only the radiative loss of a perfect absorber with that gap, a film's efficiency would be 5.8%."]}, "run_times": {"this_property": ["HSE06 single point with band energies, 2 runs (30 atoms, 35 k-points, bands at 5 k-points, spin-polarised): 64 to 91 s each on 32 vCPUs (AMD EPYC).", "PBEsol+U single point, 2 runs (30 atoms, 15 k-points, spin-polarised): 20 to 26 s each on 4 vCPUs (AMD EPYC).", "PBEsol+U search for the lowest filling of the orbitals (30 atoms, 15 k-points, spin-polarised, light settings): 9.0 min on 4 vCPUs (AMD EPYC).", "r²SCAN+U single point with independent-particle optics (30 atoms, 120 k-points, 60-point k-mesh for the optics, 282 bands, k·p interpolation between the k-points, spin-polarised): 3.8 min on 16 vCPUs (AMD EPYC).", "r²SCAN+U single point with independent-particle optics (30 atoms, 120 k-points, 1 k-point for the optics, 88 empty bands, spin-polarised): 3.8 min on 16 vCPUs (AMD EPYC).", "Together these used 4.1 vCPU-hours."]}}